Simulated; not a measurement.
{"formula": "PbPaCl6", "space_group": "C2/m", "property": "effective masses", "method": {"name": "r²SCAN+rVV10 without spin–orbit coupling or phonons, as the bare bands' conductivity masses, averaged over each edge's carriers at 300 K", "program": "The DFT code and BoltzTraP2 26.3.1", "known_error": "We have no test on magnets or on bands as narrow as its holes', whose masses depend strongly on the functional, and whose real carriers often hop as small polarons."}, "notes": ["A carrier's mass is the harmonic mean over directions.", "The distance to the next band is the least at one k-point, among the states within 0.1 eV of the edge.", "A density-of-states mass is that of one band with both spins which would hold as many carriers.", "The moments are held in their order, which a real crystal may have lost at 300 K. Another order, even of nearly the same energy, can halve or double a heavy mass.", "Values are capped at 50 mₑ. A heavier mass is only rough, and the interpolation's noise can make it far too light.", "In reality an actinide's 5f bands are much changed by spin–orbit coupling and by correlation, which are left out, so the figures for any edge that is made of them are only a rough guide.", "Coordinates of k are in the reciprocal axes of the conventional cell.", "The remaining notes are on the crystal's structure and ground state.", "Few compounds of Pa have been made, so a missing competing phase is likelier than usual.", "A partly filled 5f shell has several states in r²SCAN, and a calculation can end in one that is up to 0.1 eV per atom above the lowest, with another gap and another ranking of the magnetic orders.", "r²SCAN puts the filled 5f levels of protactinium too high and the empty ones too low, so the real gap may be much wider than r²SCAN's, as it was by 1.5 to 2 eV in our tests of three dioxides.", "The ground state's two gaps alone don't show whether spin–orbit coupling has inverted the bands.", "With spin–orbit coupling a gap in r²SCAN+rVV10 is usually too narrow, unless the bands are inverted, so it needn't be nearer the real one than the gap without.", "r²SCAN+rVV10 can choose the wrong magnetic order, or give one to a crystal that really has none."], "caution": "Some of these results are doubtful; see the notes after them.", "structure": {"cell": {"a": 6.946, "b": 10.849, "c": 6.866, "beta": 105.23}, "sites": [["Pb", "2a", 0, 0, 0], ["Pa", "2d", 0, 0.5, 0.5], ["Cl", "4i", 0.2366, 0, 0.7151], ["Cl", "8j", 0.2175, 0.333, 0.7457]], "relaxed_in": "r²SCAN+rVV10", "starting_structure": "a calculated one from the Open Quantum Materials Database"}, "values": {"electron_mass_mₑ": 1.8, "electron_masses_by_direction_mₑ": {"along [10−1]": 0.71, "along [101]": 5.5, "along b": 31}, "electron_mass_within_layers_mₑ": 1.2, "electron_density_of_states_mass_mₑ": 3.4, "effective_density_of_conduction_states_at_300_K_per_cm3": 1.5e+20, "conduction_bottom_at": "near k = (0.42, 0, −0.57)", "distance_to_the_next_conduction_band_of_its_spin_eV": 0.15, "distance_to_the_conduction_bottom_of_the_other_spin_eV": 0.39, "hole_mass_mₑ": "over 50", "hole_masses_by_direction_mₑ": {"along b": "over 50", "at 5° from the normal to the bc plane": "over 50", "at 5° from c": "over 50"}, "hole_mass_within_layers_mₑ": "over 50", "hole_density_of_states_mass_mₑ": 23, "effective_density_of_valence_states_at_300_K_per_cm3": 2.7e+21, "valence_top_at": "Γ", "distance_to_the_next_valence_band_of_its_spin_eV": 2.55, "distance_to_the_valence_top_of_the_other_spin_eV": 2.53}, "ground_state": {"method": "r²SCAN+rVV10", "program": "dft", "energy_above_hull_meV_per_atom": 54, "magnetic_order": "ferromagnetic", "kind_of_order_is_decided_in_this_method": false}, "notes_on_the_results": {"notes": ["Holes, whose edge lies at Γ: 330 mₑ along b, 480 at 5° from the normal to the bc plane and 680 at 5° from c, with a harmonic mean of 460. Within the layers the mass runs from 480 mₑ at 5° from the normal to the bc plane to 680 at 5° from c, with a harmonic mean of 560. Their density-of-states mass, that of one band with both spins which would hold as many carriers as all their valleys do, is 22.6 mₑ. At the edge's own wavevector, the next band of its spin lies 2.95 eV lower. Among the states within 0.1 eV of the edge, that vertical distance falls to about 2.55 eV. The other spin's edge lies about 2.53 eV lower.", "The gap of these bands, 1.06 eV, is well under HSE06's, 3.08, so their edges may be other states than the real ones, or have other shapes.", "The remaining notes are on the crystal's structure and ground state.", "The ground state's moments on protactinium are the spins alone, without the orbital moments that spin–orbit coupling brings. The real moments on protactinium, and their order, may be quite different, or they may vanish.", "The magnetic order is undecided, since the lowest states are too close to rank with confidence.", "The gap depends on the order: in r²SCAN+rVV10 and on the same k-points, another state, with opposed spins and no net moment, has a gap that is 0.13 eV wider."]}, "run_times": {"this_property": ["r²SCAN+rVV10 single point with band energies, 6 runs (8 atoms, 192 k-points, spin-polarised): from 9 s (bands at 2 k-points) to 67 s (bands at 292 k-points) on 16 vCPUs, summing to 2.6 min.", "BoltzTraP2, band interpolation and Boltzmann transport (8 atoms, 6 bands, 584 irreducible k-points): 6 s on 4 vCPUs (AMD EPYC).", "Together these used 41 vCPU-minutes."]}}